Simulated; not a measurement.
{"formula": "BaGa2Ge2O8", "space_group": "P2_1/c", "property": "the electronic and static permittivities, Born charges and optical vibrations at Γ", "method": {"name": "the dielectric response, starting from the crystal as relaxed in HSE06", "program": "our DFT code", "run_in": "HSE06", "as_run": ["Our DFT code calculated the response to a field and the vibrations at Γ by perturbation theory in HSE06, for the relaxed crystal. The force constants come from a coarser k-mesh than usual, and are corrected by the change that r²SCAN shows between the two."], "by_quantity": ["birefringence: HSE06, of the electrons alone, at long wavelengths; in size", "refractive index: HSE06, of the electrons alone, at long wavelengths"], "in_general": "Perturbation theory gives the electronic permittivity and, except in most magnets, the Born charges. Where it can't take the ground state's functional, another stands in. Harmonic vibrations give the ions' part. Against measurements, r²SCAN's electronic permittivity was typically 5% off (HSE06's 2%), at worst 31% high or 66% low, and the top frequency 3%. Across 120 crystals, r²SCAN's static permittivity was typically 4% off below 20, and 21% above. Our DFT code gives the electrons' response and force constants. A repeat uses VASP. Our own scripts take slopes where runs give only forces or Berry phases, impose symmetry and sum rules, find the modes, and apply Gonze and Lee's formulas."}, "notes": ["Our DFT code calculated the response to a field and the vibrations at Γ by perturbation theory in HSE06, for the relaxed crystal. The force constants come from a coarser k-mesh than usual, and are corrected by the change that r²SCAN shows between the two."], "values": {"electronic_permittivity": 2.74, "static_permittivity": 7.3, "refractive_index": 1.655, "birefringence": 0.022, "lowest_optical_vibration_at_Γ_in_cm⁻¹": 53, "highest_vibration_at_Γ_without_the_longitudinal_shift_in_cm⁻¹": 902, "highest_vibration_at_Γ_with_the_longitudinal_shift_in_cm⁻¹": 921}, "structure": {"cell": {"a": 8.797, "b": 9.971, "c": 9.425, "beta": 90.41}, "sites": [["Ba", "4e", 0.2496, 0.086, 0.1076], ["Ga", "4e", 0.0697, 0.6921, 0.062], ["Ga", "4e", 0.4331, 0.0805, 0.7269], ["Ge", "4e", 0.0631, 0.0837, 0.7341], ["Ge", "4e", 0.4391, 0.6964, 0.0655], ["O", "4e", 0.0078, 0.0752, 0.3054], ["O", "4e", 0.0567, 0.634, 0.6273], ["O", "4e", 0.0624, 0.193, 0.5906], ["O", "4e", 0.245, 0.0851, 0.8113], ["O", "4e", 0.2603, 0.645, 0.0105], ["O", "4e", 0.4323, 0.1936, 0.5754], ["O", "4e", 0.4415, 0.6373, 0.6264], ["O", "4e", 0.4901, 0.0874, 0.3032]], "relaxed_in": "HSE06", "starting_structure": "a measured one from the Crystallography Open Database"}, "notes_on_the_results": {"notes": ["Electronic permittivity ε∞, with the ions held: 2.77 along b, and from 2.70 to 2.75 in the plane of a and c, with a mean of 2.74. Well below the gap and above the vibrations, the mean gives a refractive index of 1.655, and the birefringence is 0.022.", "Born charges in e, as means over directions, with their range over an element's sites: Ba +2.71, Ga +2.76 to +2.83, Ge +3.13 to +3.19, O −1.87 to −1.73.", "Static permittivity, with the ions free and the cell held: 7.01 along b, and from 7.34 to 7.47 in the plane of a and c, with a mean of 7.27. Of the 4.54 that the ions add to the mean, 0.49 comes from the vibration at 97 cm⁻¹ (kinetic energy 58% Ba, 15% Ga, 15% Ge and 12% O) and 0.45 from that at 77 cm⁻¹ (75% Ba and 13% O). The lowest vibration that adds 0.1 or more is at 53 cm⁻¹ (38% O, 28% Ge and 27% Ga), and adds 0.24. The polar vibrations' mean frequency, weighted by what each adds and taken over inverse squares, is 119 cm⁻¹.", "Optical vibrations at Γ, without the longitudinal shift, run from 53 to 902 cm⁻¹, and number 153. The lowest one's kinetic energy is 38% O, 28% Ge and 27% Ga, and the highest one's 91% O. With the field that a long polar wave brings, the highest frequency in any direction is 921 cm⁻¹."]}, "run_times": {"this_calculation": ["Our DFT code, HSE06 DFPT Γ-point phonons with their ground state (52 atoms, 4 k-points): 11 min on 32 vCPUs (AMD EPYC).", "Our DFT code, r²SCAN DFPT Γ-point phonons with their ground state, 2 runs (52 atoms): 1.7 min (4 k-points) and 3.6 min (16 k-points) on 16 vCPUs (AMD EPYC).", "Our DFT code, HSE06 single point (52 atoms, 4 k-points): 26 s on 16 vCPUs (AMD EPYC).", "Our DFT code, HSE06 DFPT permittivity and Born charges with their ground state (52 atoms, 4 k-points): 23 min on 32 vCPUs (AMD EPYC).", "Together these used 20 vCPU-hours."]}}